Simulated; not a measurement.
{"formula": "NaOH", "space_group": "Cmcm", "property": "one free layer's structure and bands, and the energy to peel it off the crystal", "method": {"name": "r²SCAN+rVV10, with HSE06 for the gap that is marked so", "program": "dft", "known_error": "In our tests its exfoliation energies lay within the wide scatter of measurements for three crystals and 35% under the one measurement for a fourth, the gaps of 11 monolayers were on average a fifth narrower than tunnelling spectra give on a substrate (which itself narrows them), and the ionisation energies of three dichalcogenides were within 0.15 eV of the usual values on a substrate, so that with the narrow gaps their affinities came out 0.4 to 0.6 eV too large, while wide-gap BN's ionisation energy was 1.5 eV too small. Those tests were all without HSE06."}, "notes": ["The layer's values leave out spin–orbit coupling.", "The shortest contact between the crystal's layers is H–H.", "The layer was relaxed with about 14 Å of vacuum between its images, keeping its symmetry, and wasn't tested for distortions or unstable vibrations. Its cell is converged to about 0.3% by its stress, with any steps made between relaxations in fixed cells.", "The space group and the ground state are the bulk crystal's, as are the sizes of the errors in the later notes, though their warnings about the method hold for the layer too.", "The remaining notes are on the crystal's structure and ground state.", "A real form can lie above another if it is made at high pressure or temperature. DFT can also misrank two forms, as r²SCAN puts rutile above anatase, and hcp Co above bcc.", "The gap in r²SCAN+rVV10 is typically 20 to 30% too narrow, by our tests."], "caution": "Some of these results are doubtful; see the notes after them.", "structure": {"free_layer": {"layer_group_in_its_standard_setting": "p4/nmm", "cell": {"a": 3.348, "b": 3.348, "gamma": 90.0}, "columns": ["element", "x", "y", "height_Å"], "atoms": [["Na", 0.0, 0.0, -0.983], ["Na", 0.5, 0.5, 0.983], ["O", 0.5, 0.5, -1.297], ["O", 0.0, 0.0, 1.297], ["H", 0.5, 0.5, -2.258], ["H", 0.0, 0.0, 2.258]], "relaxed_in": "r²SCAN+rVV10"}, "bulk_crystal": {"cell": {"a": 3.368, "b": 10.839, "c": 3.357}, "sites": [["Na", "4c", 0, 0.1597, 0.25], ["O", "4c", 0, 0.3697, 0.25], ["H", "4c", 0, 0.4585, 0.25]], "relaxed_in": "r²SCAN+rVV10", "starting_structure": "a calculated one from the Materials Project"}}, "values": {"exfoliation_energy_meV_per_Å2": 19.4, "exfoliation_energy_meV_per_atom": 36, "layer_band_gap_eV": 3.43, "layer_gap_is_direct": true, "layer_valence_top_at": "Γ", "layer_conduction_bottom_at": "Γ", "layer_band_gap_hse06_eV": 4.23, "layer_ionisation_energy_eV": 4.36, "layer_electron_affinity_eV": 0.94, "layer_magnetic_order": "none", "layer_thickness_between_outermost_nuclei_Å": 4.52, "layer_strain_when_freed_percent": {"least": -0.6, "greatest": -0.3}, "layer_spacing_in_the_crystal_Å": 5.42, "shortest_contact_between_layers_Å": 1.9}, "ground_state": {"method": "r²SCAN+rVV10", "program": "dft", "energy_above_hull_meV_per_atom": 12, "magnetic_order": "none"}, "notes_on_the_results": {"notes": ["In our tests on Mg(OH)₂ and LiOH, two hydroxides whose layers, like these, form no hydrogen bonds, r²SCAN+rVV10 gave about twice the RPA's exfoliation energy.", "Where the edges lie is less sure than the gap, since other valleys may come close.", "In HSE06, by the DFT code, at the same positions and without spin–orbit coupling, the layer's gap is 4.23 eV, direct or nearly so. The crystal's gap in HSE06 is 4.92 eV.", "The lowest empty level lies so near the vacuum's that it may be a diffuse state, which spreads out from the layer's faces. Its depth, and so the gap and the affinity, can depend much on the functional.", "The remaining notes are on the crystal's structure and ground state.", "The crystal lies 12 meV per atom above another structure of this formula, one from the Materials Project in space group Pbcm."]}, "run_times": {"this_property": ["r²SCAN+rVV10 single point, 9 runs (6 atoms): from 3 s (49 k-points, cell with vacuum) to 6 s (245 k-points) on 4 vCPUs, summing to 42 s.", "r²SCAN+rVV10 relaxation in a fixed cell, 4 runs (6 atoms): from 4 s (245 k-points, 4 steps) to 6 s (49 k-points, cell with vacuum, 2 steps) on 4 vCPUs, summing to 21 s.", "r²SCAN+rVV10 single point with band energies, 6 runs (6 atoms, 49 k-points, cell with vacuum): from 5 s (bands at 4 k-points) to 8 s (bands at 6 k-points) on 4 vCPUs (AMD EPYC), summing to 38 s.", "HSE06 single point with band energies (6 atoms, 32 k-points, bands at 1 k-point, cell with vacuum): 5 s on 16 vCPUs (AMD EPYC).", "HSE06 single point (6 atoms, 100 k-points): 5 s on 16 vCPUs (AMD EPYC).", "Together these used 9.4 vCPU-minutes."]}}